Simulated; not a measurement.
{"formula": "Pd3Pt2", "space_group": "I4/mmm", "property": "magnetic moments under pressure", "method": {"name": "r²SCAN, from cells of slightly less and more volume with the shape and atoms relaxed, at 0 K", "program": "dft", "known_error": "In our tests of r²SCAN on three strongly magnetic metals, the net moment's fall with pressure was within 12% of the measured one in two of them, but three times too small in YFe₂, and in 29 crystals whose d ln m/d ln V was 1 or more, another meta-GGA found no magnetic order in half, and typically differed by a factor of two in the rest."}, "notes": ["The values leave out spin–orbit coupling.", "The remaining notes are on the crystal's structure and ground state.", "The magnetic orders were compared without spin–orbit coupling, which is strong on Pt, and can change which is lowest."], "caution": "The crystal's structure or ground state is in some doubt; see the notes after the results.", "structure": {"cell": {"a": 2.766, "c": 19.708}, "sites": [["Pd", "2a", 0, 0, 0], ["Pd", "4e", 0, 0, 0.2001], ["Pt", "4e", 0, 0, 0.4]], "relaxed_in": "r²SCAN", "starting_structure": "a calculated one from the Alexandria database"}, "values": {"log_moment_slope_with_log_volume": 3.38, "hydrostatic_bulk_modulus_GPa": 212}, "ground_state": {"method": "r²SCAN", "program": "dft", "energy_above_hull_meV_per_atom": 12, "magnetic_order": "ferromagnetic"}, "notes_on_the_results": {"notes": ["With 2% less and more volume (steps of 0.02 in ln V), and the shape and atoms relaxed, in the same magnetic order, the pressure changes by +4.47 and −4.03 GPa, which is a bulk modulus of 212 GPa. Each 1% of volume changes a by 0.30% and c by 0.40%.", "The integral of the spin density's size, which is 0.43 μB per atom, changes by −7.93% when squeezed and by +5.59% when stretched, so d ln m/d ln V is 3.38. The net moment changes by −0.151 and +0.104 μB per formula unit.", "The remaining notes are on the crystal's structure and ground state.", "DFT often gives a metal weak moments that the real one lacks, so this one's may not be real.", "Spin–orbit coupling takes the ground state's largest spin moment from 0.44 to 0.26 μB."]}, "run_times": {"this_property": ["r²SCAN relaxation in a fixed cell, 7 runs (5 atoms, 1,323 k-points, spin-polarised): from 6 s (1 step) to 14 s (3 steps) on 16 vCPUs (AMD EPYC), summing to 74 s."]}}